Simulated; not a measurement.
{"formula": "Cs4(O2)6Cl", "space_group": "Im-3", "property": "effective masses", "method": {"name": "r²SCAN without spin–orbit coupling or phonons, as the bare bands' conductivity masses, averaged over each edge's carriers at 300 K", "program": "The DFT code and BoltzTraP2 26.3.1"}, "notes": ["The distance to the next band is the least at one k-point, among the states within 0.1 eV of the edge.", "A density-of-states mass is that of one band with both spins which would hold as many carriers.", "The moments are held in their order, which a real crystal may have lost at 300 K. Another order, even of nearly the same energy, can halve or double a heavy mass.", "The remaining notes are on the crystal's structure and ground state.", "r²SCAN can choose the wrong magnetic order, or give one to a crystal that really has none."], "caution": "Some of these results are doubtful; see the notes after them.", "values": {"electron_mass_mₑ": 3.7, "electron_density_of_states_mass_mₑ": 2.8, "effective_density_of_conduction_states_at_300_K_per_cm3": 1.2e+20, "conduction_bottom_at": "H", "distance_to_the_next_conduction_band_of_its_spin_eV": 0.01, "distance_to_the_conduction_bottom_of_the_other_spin_eV": 0.63, "hole_mass_mₑ": 2.5, "hole_density_of_states_mass_mₑ": 2.8, "effective_density_of_valence_states_at_300_K_per_cm3": 1.2e+20, "valence_top_at": "H", "distance_to_the_next_valence_band_of_its_spin_eV": 0.0, "distance_to_the_valence_top_of_the_other_spin_eV": 0.42}, "structure": {"cell": {"a": 9.151}, "sites": [["Cs", "8c", 0.25, 0.25, 0.25], ["Cl", "2a", 0, 0, 0], ["O", "24g", 0, 0.1113, 0.4311]], "relaxed_in": "r²SCAN", "starting_structure": "a calculated one from the Alexandria database"}, "ground_state": {"method": "r²SCAN", "program": "dft", "energy_above_hull_meV_per_atom": 56, "magnetic_order": "ferromagnetic", "kind_of_order_is_decided_in_this_method": false}, "notes_on_the_results": {"notes": ["Three bands of one spin meet at the valence top, to within 5 meV.", "The gap of these bands, 0.60 eV, is well under HSE06's, 1.30, so their edges may be other states than the real ones, or have other shapes.", "The remaining notes are on the crystal's structure and ground state.", "The magnetic order is undecided, since the lowest states are too close to rank with confidence.", "Where a spin is spread over several atoms, as here, the gap in r²SCAN was typically about half of HSE06's in our tests."], "on_the_method": {"known_error": "We have no test on magnets or on bands as narrow as its electrons', whose masses depend strongly on the functional, and whose real carriers often hop as small polarons."}}, "run_times": {"this_property": ["r²SCAN single point with band energies, 5 runs (17 atoms, 108 k-points, spin-polarised): from 9 s (bands at 18 k-points) to 49 s (bands at 320 k-points) on 16 vCPUs, summing to 1.7 min.", "BoltzTraP2, band interpolation and Boltzmann transport (17 atoms, 9 bands, 89 irreducible k-points): 9 s on 4 vCPUs (AMD EPYC).", "Together these used 28 vCPU-minutes."]}}